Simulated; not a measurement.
{"formula": "FeAlF6", "space_group": "P-31c", "property": "band gap and magnetic moments under pressure", "method": {"name": "r²SCAN+U (U = 2.5 eV on Fe), from cells of slightly less and more volume with the shape and atoms relaxed, at 0 K", "program": "dft", "known_error": "In our tests of r²SCAN on nine mostly stiff crystals without moments, the gap's dE/d ln V was on average 1.0 eV from the measured one and its dE/dP 7 meV per GPa, though a soft crystal's error per GPa can be many times that, and those tests say nothing of a magnet's slopes."}, "notes": ["The remaining notes are on the crystal's structure and ground state.", "In our tests on five chlorides and bromides, the gap in r²SCAN with a U was up to 1.5 eV too narrow. We have tested no fluoride, whose gap may be several eV too narrow.", "r²SCAN+U can choose the wrong magnetic order, or give one to a crystal that really has none."], "caution": "The crystal's structure or ground state is in some doubt; see the notes after the results.", "structure": {"cell": {"a": 4.797, "c": 8.834}, "sites": [["Fe", "2c", "1/3", "2/3", 0.25], ["Al", "2b", 0, 0, 0], ["F", "12i", 0.0319, 0.3223, 0.1187]], "relaxed_in": "r²SCAN+U (U = 2.5 eV on Fe)", "starting_structure": "a calculated one from the Alexandria database"}, "values": {"gap_slope_with_pressure_meV_per_GPa": -23.0, "gap_slope_with_log_volume_eV": 1.31, "least_direct_gap_slope_with_log_volume_eV": 1.32, "log_moment_slope_with_log_volume": 0.0, "hydrostatic_bulk_modulus_GPa": 57.1}, "ground_state": {"method": "r²SCAN+U", "program": "dft", "energy_above_hull_meV_per_atom": 30, "band_gap_eV": 4.15, "magnetic_order": "antiferromagnetic"}, "notes_on_the_results": {"notes": ["With 2% less and more volume (steps of 0.02 in ln V), and the shape and atoms relaxed, in the same magnetic order, the pressure changes by +1.22 and −1.06 GPa, which is a bulk modulus of 57.1 GPa. Each 1% of volume changes a by 0.43% and c by 0.14%.", "The r²SCAN+U gap changes by −26 meV when squeezed and by +26 meV when stretched, so dE/d ln V is 1.31 eV and dE/dP is −23.0 meV per GPa.", "The gap stays direct, so the least direct gap has nearly the same slope.", "The integral of the spin density's size, which is 0.63 μB per atom, changes by 0.00% when squeezed and by 0.00% when stretched, so d ln m/d ln V is 0.00.", "The remaining notes are on the crystal's structure and ground state.", "Another structure of this formula, one from Alexandria in space group R-3, lies 17 meV per atom below the crystal."]}, "run_times": {"this_property": ["r²SCAN+U relaxation in a fixed cell, 5 runs (16 atoms, 320 k-points, spin-polarised): from 25 s (1 step) to 54 s (4 steps) on 16 vCPUs, summing to 3.1 min.", "r²SCAN+U single point with band energies, 3 runs (16 atoms, 320 k-points, bands at 28 k-points, spin-polarised): 12 to 26 s each on 16 vCPUs, summing to 56 s.", "Together these used 64 vCPU-minutes."]}}